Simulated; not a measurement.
{"formula": "Li3ReH8", "space_group": "I-42m", "property": "effective masses", "method": {"name": "r²SCAN without spin–orbit coupling or phonons, as the bare bands' conductivity masses, averaged over each edge's carriers at 300 K", "program": "The DFT code and BoltzTraP2 26.3.1", "known_error": "In our tests against HSE06 with spin–orbit coupling, r²SCAN's mean masses were 8% off for the electrons of 12 semiconductors and 13% off for the holes of nine, which were mostly too light."}, "notes": ["A carrier's mass is the harmonic mean over directions.", "The distance to the next band is the least at one k-point, among the states within 0.1 eV of the edge.", "Spin–orbit coupling on its heavy atoms can change the masses markedly.", "Values are capped at 50 mₑ. A heavier mass is only rough, and the interpolation's noise can make it far too light.", "Coordinates of k are in the reciprocal axes of the conventional cell.", "The remaining notes are on the crystal's structure and ground state.", "The crystal lies 19 meV per atom above another structure of this formula, one built by analogy with a form of Na₃ReH₈, in space group Cm.", "The gap in r²SCAN is typically 20 to 30% too narrow, by our tests."], "values": {"electron_mass_mₑ": 1.2, "electron_masses_by_direction_mₑ": {"in the ab plane": 1.3, "along c": 0.94}, "electron_density_of_states_mass_mₑ": 1.9, "effective_density_of_conduction_states_at_300_K_per_cm3": 6.5e+19, "conduction_bottom_at": "zone-boundary point k = (0.5, 0.5, 0.5)", "distance_to_the_next_conduction_band_eV": 0.66, "hole_mass_mₑ": 3.0, "hole_masses_by_direction_mₑ": {"in the ab plane": 2.0, "along c": "over 50"}, "hole_density_of_states_mass_mₑ": 8.0, "effective_density_of_valence_states_at_300_K_per_cm3": 5.7e+20, "valence_top_at": "zone-boundary point k = (0.5, 0.5, 0.5)", "distance_to_the_next_valence_band_eV": 2.69}, "structure": {"cell": {"a": 4.965, "c": 7.432}, "sites": [["Li", "2a", 0, 0, 0], ["Li", "4d", 0, 0.5, 0.25], ["Re", "2b", 0, 0, 0.5], ["H", "8i", 0.1379, 0.1379, 0.3141], ["H", "8i", 0.2339, 0.2339, 0.5632]], "relaxed_in": "r²SCAN", "starting_structure": "a calculated one from the Alexandria database"}, "ground_state": {"method": "r²SCAN", "program": "dft", "energy_above_hull_meV_per_atom": 19, "magnetic_order": "none"}, "notes_on_the_results": {"notes": ["Holes, whose edge lies at the zone-boundary point k = (0.5, 0.5, 0.5): 1.98 mₑ in the ab plane and 520 along c, with a harmonic mean of 2.97. Their density-of-states mass, with all bands and valleys, is 8.02 mₑ. At the edge's own wavevector, the next band lies 3.30 eV lower. Among the states within 0.1 eV of the edge, that vertical distance falls to about 2.69 eV."]}, "run_times": {"this_property": ["r²SCAN single point with band energies (12 atoms, 5×5×5 k-mesh, bands at 66 k-points): 6 s on 4 vCPUs (Intel Xeon).", "r²SCAN single point with band energies, 4 runs (12 atoms, 5×5×5 k-mesh): from 3 s (bands at 214 k-points) to 6 s (bands at 320 k-points) on 16 vCPUs, summing to 16 s.", "BoltzTraP2, band interpolation and Boltzmann transport (12 atoms, 2 bands, 505 irreducible k-points): 6 s on 4 vCPUs (AMD EPYC).", "Together these used 5.1 vCPU-minutes."]}}